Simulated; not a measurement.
{"formula": "Pd3GaO6", "space_group": "Cmmm", "property": "relaxed structure and formation energy", "method": {"name": "r²SCAN", "program": "dft", "known_error": "On oxides and halides in our tests, it missed measured formation enthalpies by 0.07 eV per atom and volumes by 1% on average. Its competing phases and elements may have used any of our builds. Put on one zero, their energies agreed within 0.13 meV per atom in nine of ten, but about one magnetic run in fifty ended in another state."}, "notes": ["A learned potential took the relaxation's first steps, and DFT finished it. No distortion of lower symmetry was looked for, except any that an order of spins or orbitals brings, so the crystal may be unstable against one.", "The hull is built from a list of measured and predicted phases of these elements, in the same method. Most of those were relaxed by a learned potential and then loosely by DFT, which in a few left the potential's cell as it was.", "In our tests the cohesive energies of 22 transition metals missed by 0.4 eV per atom on average, and a compound carries its elements' errors in proportion.", "The states at the Fermi level are averaged over about 0.1 eV.", "A label such as Pd1 counts that element's sites, in the structure's order.", "The formation energy is relative to fcc Pd (ferromagnetic in r²SCAN, unlike the real metal; the moments lower that metal by about 10 meV per Pd atom), α-Ga and O₂ molecules.", "Our list of phases has no other structure of this formula, so none was compared.", "Without a U, r²SCAN can turn an insulating oxide or halide with moments into a metal.", "r²SCAN can give a metal moments that are too large, or that the real one lacks, and can choose the wrong order."], "structure": {"cell": {"a": 7.238, "b": 9.895, "c": 3.088}, "sites": [["Pd", "2a", 0, 0, 0], ["Pd", "4f", 0.25, 0.25, 0.5], ["Ga", "2b", 0.5, 0, 0], ["O", "4j", 0, 0.3677, 0.5], ["O", "8p", 0.2093, 0.1246, 0]], "relaxed_in": "r²SCAN", "before_relaxation": {"source": "a calculated one from the Alexandria database", "space_group": "Cmmm", "cell": {"a": 7.312, "b": 10.009, "c": 3.157}, "sites": [["Pd", "2a", 0, 0, 0], ["Pd", "4f", 0.25, 0.25, 0.5], ["Ga", "2b", 0.5, 0, 0], ["O", "4j", 0, 0.3664, 0.5], ["O", "8p", 0.2104, 0.1243, 0]]}}, "values": {"formation_energy_eV_per_atom": -0.827, "energy_above_hull_meV_per_atom": 77, "cohesive_energy_eV_per_atom": 4.05, "band_gap_eV": 0.0, "states_at_fermi_level_per_eV_per_atom": 0.32, "unenhanced_sommerfeld_coefficient_mJ_per_K2_per_mol_of_atoms": 0.76, "density_g_per_cm3": 7.28, "volume_Å3_per_atom": 11.06, "magnetic_order": "antiferromagnetic", "kind_of_order_is_decided_in_this_method": true, "net_moment_μB_per_formula_unit": 0.0, "dimensions_of_bonding": 3, "is_polar": false, "nearest_neighbours_Å": {"Pd–O": 1.95, "Ga–O": 2.02}, "neighbours": {"Pd1": "4 O at 1.95 Å [PdO₄ square, angles 78 to 102°]", "Pd2": "6 O (4 at 2.00 and 2 at 2.15 Å) [PdO₆ octahedron, angles 78 to 102°]", "Ga": "8 O (4 at 2.02 and 4 at 2.44 Å) [GaO₄ square, angles 81 to 99°]", "O1": "2 Ga at 2.02 Å and 2 Pd at 2.15 Å", "O2": "3 Pd (1 at 1.95 and 2 at 2.00 Å) and 1 Ga at 2.44 Å"}, "shortest_distances_of_other_pairs_Å": {"Pd–Pd": 3.09, "Ga–Ga": 3.09, "Pd–Ga": 3.43}, "lowest_mixture_of_other_formulas": [{"formula": "Pd2O3", "space_group": "Cmmm", "share_of_atoms": 0.75, "formation_energy_eV_per_atom": -0.51, "structure_is_from": "OQMD"}, {"formula": "Ga2O3", "space_group": "C2/m", "share_of_atoms": 0.25, "formation_energy_eV_per_atom": -2.087, "structure_is_from": "the Materials Project"}], "energy_above_that_mixture_meV_per_atom": 77}, "notes_on_the_results": {"notes": ["Through its 4 O, Pd1 shares edges with 2 Ga, and corners with 8 Pd (Pd–O–Pd 120°). Through its 6 O, Pd2 shares edges with 2 Pd and 4 Ga, and corners with 6 Pd (Pd–O–Pd 114 to 120°). Through its 8 O, Ga shares edges with 10 Pd and 2 Ga."]}, "run_times": {"relaxation_and_ground_state": ["The learned potential PET-MAD, first guess at the structure, which DFT may not use (10 atoms): 16 s on 4 vCPUs (AMD EPYC).", "r²SCAN single point, 5 runs (10 atoms): from 8 s (105 k-points, spin-polarised) to 14 s (288 k-points, spin-polarised, light settings) on 4 vCPUs (AMD EPYC), summing to 54 s.", "r²SCAN single point, 10 runs (spin-polarised): from 7 s (10 atoms, 288 k-points, light settings) to 35 s (20 atoms, 384 k-points) on 16 vCPUs (AMD EPYC), summing to 2.3 min.", "r²SCAN relaxation (10 atoms, 360 k-points, spin-polarised, 10 steps): 25 s on 16 vCPUs (AMD EPYC).", "r²SCAN single point with band energies (20 atoms, 384 k-points, bands at 207 k-points, spin-polarised): 46 s on 16 vCPUs (AMD EPYC).", "Together these used 61 vCPU-minutes."]}}